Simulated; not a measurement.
{"formula": "OsSi", "space_group": "P2_13", "property": "surface energy and band edges", "of": {"face": "(1 1 0)", "termination": "Si, with OsSi at 0.58 Å beneath it as cut"}, "method": {"name": "r²SCAN on a slab, with HSE06 for the band edges that are marked so", "program": "dft", "known_error": "In our tests on ten faces, ionisation energies were on average 0.4 eV off in HSE06 and 0.8 in r²SCAN, and up to 1.1 and 1.7 too low (MgO), and seven faces' affinities 0.3 and 0.4 eV off on average, and up to 0.9 and 1.2; the surface energy is untested."}, "notes": ["The band edges given are the crystal's own.", "The surface stress is rough: in our test on one face of a metal, it went from 0.8 to 1.9 N/m with the mesh and the thickness.", "The slab is bare and stoichiometric. A learned potential (PET-OMat) chose its cut and starting positions, from which r²SCAN relaxed it, with its middle held. A reconstruction may have been missed.", "The remaining notes are on the crystal's structure and ground state.", "In an intermetallic compound, boride, carbide or silicide of a transition metal, the gap in r²SCAN can be too wide as well as too narrow.", "With spin–orbit coupling a gap in r²SCAN is usually too narrow, so it needn't be nearer the real one than the gap without."], "caution": "Some of these results are doubtful; see the notes after them.", "structure": {"cell": {"a": 4.758}, "sites": [["Os", "4a", 0.1264, 0.1264, 0.1264], ["Si", "4a", 0.4145, 0.4145, 0.4145]], "relaxed_in": "r²SCAN", "starting_structure": "a measured one from the Crystallography Open Database", "slab": {"atoms": 48, "thickness_A": 20.2, "surface_cell": {"a": 4.76, "b": 6.73, "gamma": 90.0}}}, "values": {"surface_energy_J_per_m2": 2.42, "ionisation_energy_eV": 5.36, "electron_affinity_eV": 4.75, "ionisation_energy_hse06_eV": 5.48, "electron_affinity_hse06_eV": 4.34, "work_function_eV": 5.35, "gap_at_face_eV": 0.0, "tensile_surface_stress_averaged_over_directions_N_per_m": 4.9, "outer_atoms_move_out_from_slab_middle_A": {"Si": -0.05}}, "ground_state": {"method": "r²SCAN", "program": "dft", "energy_above_hull_meV_per_atom": 0, "magnetic_order": "none"}, "notes_on_the_results": {"notes": ["The face has states of its own at the Fermi level. Moments or a larger reconstruction could open a gap and lower the energy.", "The band edges in HSE06 rest on its gap for the crystal, of 1.14 eV. In our tests on eight semiconductors of Ru or Ir, HSE06's gaps were 0.3 eV wider than measured on average, and r²SCAN's were the nearer in six.", "HSE06 was run on a mesh that is coarse for a slab with no gap, so its band edges are less sure.", "The cut breaks 31.2 Os–Si (2.37 to 2.77 Å) bonds per nm², besides 12.5 Os–Os (2.91 Å) contacts, for the two new faces together.", "The values leave out spin–orbit coupling, which takes the crystal's gap from 0.61 to 0.29 eV, and can move both band edges."]}, "run_times": {"this_property": ["The learned potential PET-OMat, first guess at the structure, which DFT may not use (8 atoms): 10 s on 4 vCPUs (Intel Xeon).", "The learned potential PET-OMat, screening and relaxations of candidate slabs, 3 runs (at most 128 atoms): from 25 s (1 face) to 3.4 min (8 faces) on 16 vCPUs (AMD EPYC), summing to 4.7 min.", "r²SCAN relaxation in a fixed cell (32 atoms, 20 k-points, cell with vacuum, 7 steps): 7.2 min on 4 vCPUs (AMD EPYC 7R43).", "r²SCAN relaxation in a fixed cell (32 atoms, 48 k-points, cell with vacuum, 5 steps): 71 s on 16 vCPUs (AMD EPYC).", "r²SCAN single point, 4 runs: from 46 s (8 atoms, 2,160 k-points) to 2.5 min (32 atoms, 108 k-points, cell with vacuum) on 4 vCPUs, summing to 6.5 min.", "r²SCAN relaxation in a fixed cell, 10 runs (cell with vacuum): from 18 s (32 atoms, 16 k-points, 8 steps) to 8.5 min (96 atoms, 24 k-points, 8 steps) on 16 vCPUs (Intel Xeon), summing to 19 min.", "r²SCAN single point, 13 runs: from 23 s (48 atoms, 25 k-points, cell with vacuum) to 7.5 min (96 atoms, 45 k-points, cell with vacuum) on 16 vCPUs (Intel Xeon), summing to 28 min.", "r²SCAN single point, 5 runs: from 21 s (8 atoms, 325 k-points) to 56 s (16 atoms, 195 k-points) on 4 vCPUs (Intel Xeon), summing to 3.1 min.", "HSE06 single point with band energies (8 atoms, 128 k-points, bands at 3 k-points): 14 s on 16 vCPUs (AMD EPYC).", "r²SCAN single point with band energies, 2 runs (8 atoms, bands at 1 k-point): 5 s (128 k-points) and 6 s (250 k-points) on 4 vCPUs (Intel Xeon).", "HSE06 single point, 4 runs (cell with vacuum): from 1.7 min (24 atoms, 25 k-points) to 6.7 min (64 atoms, 6 k-points) on 16 vCPUs (Intel Xeon), summing to 13 min.", "Together these used 19 vCPU-hours.", "These runs were for 4 cuts of its faces together."]}}